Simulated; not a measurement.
{"formula": "Ba(OH)2·3H2O", "space_group": "Pnma", "property": "lattice thermal conductivity", "of": {"temperature_K": 600}, "method": {"name": "the phonons' Boltzmann equation with three-phonon, four-phonon and isotope scattering, and wave-like tunnelling between branches, on forces from r²SCAN+rVV10", "program": "The DFT code, phono3py 4.13 and FourPhonon 1.3, with our own scripts for the force constants", "known_error": "In our tests near 300 K, some in PBEsol, crystals that were too anharmonic for this method or had imaginary modes came out at 0.3 to 4 times the measured value."}, "notes": ["An element's sites are numbered in the order in which the structure lists them.", "Wavevectors q are in the reciprocal axes of the conventional cell.", "The remaining notes are on the crystal's structure and ground state.", "The gap in r²SCAN+rVV10 is typically 20 to 30% too narrow, by our tests."], "caution": "Some of these results are doubtful; see the notes after them.", "structure": {"cell": {"a": 7.527, "b": 11.192, "c": 5.876}, "sites": [["Ba", "4c", 0.0337, 0.25, 0.078], ["O", "4c", 0.3946, 0.25, 0.9733], ["O", "8d", 0.0586, 0.0784, 0.7561], ["O", "8d", 0.2273, 0.0971, 0.3673], ["H", "8d", 0.0391, 0.5225, 0.2592], ["H", "8d", 0.0482, 0.6801, 0.396], ["H", "8d", 0.1686, 0.0839, 0.5196], ["H", "8d", 0.1965, 0.525, 0.8348]], "relaxed_in": "r²SCAN+rVV10", "starting_structure": "a measured one from the Crystallography Open Database"}, "values": {"conductivity_W_per_m_K": null}, "ground_state": {"method": "r²SCAN+rVV10", "program": "dft", "energy_above_hull_meV_per_atom": 0, "magnetic_order": "none"}, "notes_on_the_results": {"notes": ["The conductivity isn't settled, since in displacements as large as thermal motion's at 600 K the cubic forces are 32.2% of the harmonic ones, and we trust force constants of the lattice at rest only up to 30%. The fitted force constants give no imaginary phonon.", "Its phonons' widths are on average 26.6% of their frequencies, counting none as over 100%, where we trust this perturbation theory only up to 8%. Without four-phonon scattering, whose calculated rates are unsure once they are so high, the mean width would be 8.9%. Much of the heat would pass by tunnelling between modes, which this method overestimates in a crystal of weakly bound layers, chains or molecules. The solution itself came to 2.04 W/(m K), as a mean over directions. That and the figures below may be far off, and count as no values. In our tests, crystals that were too anharmonic mostly came out at 0.4 to 0.9 times their measured conductivities, but CuI at 4 times. The force constants were fitted to the forces in 36 randomly displaced supercells, with Born charges found by perturbation theory with r²SCAN.", "By direction, the solution came to 2.10 W/(m K) along a, 2.38 along b and 1.64 along c. The lowest isn't settled, since much of it is tunnelling between modes, which this method overestimates across weakly bound layers or chains. The middle principal value, 2.10, may be too high, since 78% of it is tunnelling between modes, which this method overestimates across weakly bound chains or molecules.", "The heat capacity is 3.10 MJ/(m³ K). In displacements as large as classical thermal motion's, the cubic forces are 32% of the harmonic ones. The strongest bonds set that figure, which says little of a loosely held atom. Over all the modes, most of which carry little heat, the phonons' widths are on average 26.6% of their frequencies, and would be 8.9% without four-phonon scattering. Four-phonon collisions make 27% of the scattering of those that carry the heat.", "Half of the heat is carried by phonons below 41 cm⁻¹, and nine tenths below 135, in a spectrum that reaches 3689 and whose widest gap runs from 1717 to 2765. Half is carried by free paths of over 4.1 nm, in modes that hold 0.62% of the heat capacity. Half is carried by phonons that are faster than 1.9 km/s, and half by those that live longer than 2.0 ps. These medians follow whichever modes still carry the heat, so more scattering can raise them.", "By frequency, in steps of 50 cm⁻¹ from zero, the shares of the heat are 63, 24, 5, 2, 1 and 1%, with 4% above 300. By branch, counted from the lowest at each wavevector, the first 6 carry 30, 23, 15, 3, 4 and 1%, and the other 162 together 23%.", "These are the 8 modes with the largest shares of the heat on this mesh of 75 wavevectors, each with its number of equivalent wavevectors, its frequency, speed and lifetime, and their joint share: branch 3 at q = (1/5, 0, 0), ×2, 39 cm⁻¹, 4.2 km/s, 3.8 ps, 6.0%; branch 1 at q = (1/5, 1/3, 0), ×4, 25 cm⁻¹, 1.9 km/s, 8.2 ps, 5.5%; branch 1 at q = (1/5, 0, 0), ×2, 22 cm⁻¹, 2.4 km/s, 10 ps, 5.5%; branch 1 at q = (1/5, 1/3, 1/5), ×8, 35 cm⁻¹, 1.9 km/s, 3.3 ps, 4.2%; branch 2 at q = (1/5, 0, 1/5), ×4, 35 cm⁻¹, 2.2 km/s, 4.2 ps, 4.1%; branch 1 at q = (0, 1/3, 0), ×2, 23 cm⁻¹, 2.2 km/s, 5.8 ps, 3.3%; branch 2 at q = (0, 0, 1/5), ×2, 27 cm⁻¹, 2.2 km/s, 4.7 ps, 3.0%; branch 2 at q = (1/5, 1/3, 0), ×4, 31 cm⁻¹, 2.1 km/s, 3.5 ps, 3.0%. The modes nearest Γ also stand for the longer waves that the mesh misses, so their shares, and those of the lowest frequencies, depend on the mesh. The four-phonon rates are sampled at random, so the lifetime and share of a mode that is scattered mostly that way can be far off.", "It would be 9% higher without four-phonon scattering, the same with one isotope of each element, and the same by relaxation times. Tunnelling between modes gives 82% of it, or 1.7 W/(m K), which is left out of the shares of the heat above. Our own correction for the longest sound waves, which phono3py's mesh samples poorly, gives 4% of the conductivity. In grains of 100 nm, whose walls scatter every phonon, it is 2.01 W/(m K), or 99% as much. That includes 1.7 W/(m K) of tunnelling, which was calculated again with the walls' scattering added to the modes' widths. Of the heat in those grains, tunnelling aside, half is carried below 42 cm⁻¹ and nine tenths below 141, and the lowest three branches carry 66%. Tunnelling isn't calculated again for the mean values without four-phonon scattering and with one isotope of each element, but is held at 1.7 W/(m K).", "By the fitted force constants, the lowest optical mode at Γ is 51 cm⁻¹, moving the atoms mostly along c, with 79% of its kinetic energy on Ba and 20% on O; and the lowest mode of the waves that double the cell, at q = (0, 1/2, 0), is 33 cm⁻¹, moving the atoms mostly along c, with 66% of its kinetic energy on Ba and 31% on O (12% on O2 and 12% on O3). Under 40 cm⁻¹ the fit can be off by tens of cm⁻¹, and can hide a weak instability. A mode can be low because its atoms are heavy, so these shares needn't show which atom is held most loosely.", "At 600 K its phonons are strongly damped. Heat then also shifts their frequencies, which is left out, and can change the value by a third or more. The widths and the four-phonon share may be too high, and the conductivity too low, since the crystal has stiff bonds, with phonons up to 3689 cm⁻¹, and where such bonds swing, as in a molecular ion, this method can overstate four-phonon scattering. Hydrogen's zero-point motion is large, and its effect on the force constants is left out. In our test, r²SCAN gave LiH 1.5 times its measured conductivity, and NaH 3 times a pressed pellet's.", "A separate calculation of its harmonic spectrum, by frozen waves, found no imaginary mode at its own wavevectors."]}, "run_times": {"this_property": ["Drawing of randomly displaced supercells: 6 s on 4 vCPUs (AMD EPYC).", "r²SCAN+rVV10 single point, 40 runs: from 4 s (168 atoms, 2 k-points) to 46 s (280 atoms, 6 k-points) on 16 vCPUs, summing to 12 min.", "r²SCAN DFPT permittivity and Born charges with their ground state (56 atoms, 16 k-points, further k-points of its own for the field's response): 26 s on 16 vCPUs (AMD EPYC).", "phono3py and FourPhonon, phonon Boltzmann transport with three-phonon scattering and randomly sampled four-phonon processes, after a fit of force constants to given forces (56 atoms, 75 three-phonon q-points): 10 min on 16 vCPUs (Intel Xeon).", "Together these used 5.9 vCPU-hours."]}}